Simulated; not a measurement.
{"formula": "VMnFe", "space_group": "P3m1", "property": "magnetic ground state among collinear orders", "method": {"name": "r²SCAN", "program": "dft", "known_error": "On metals of V to Ni other than oxides and halides in our tests, it told rightly whether a magnet has a net moment or is an antiferromagnet in 82 of 96, made strong magnets' net moments 14% too large on average, and gave moments to 13 of 22 that have no magnetic order. Its competing phases and elements may have used any of our builds. Put on one zero, their energies agreed within 0.13 meV per atom in nine of ten, but about one magnetic run in fifty ended in another state."}, "notes": ["The moments are spins alone, and a site's is that within a sphere whose radius is about 0.4 of its atom's shortest bond.", "A label such as V1 counts that element's sites, in the structure's order.", "Moments that are too large can reverse the polarisation's sign, as they do in iron.", "r²SCAN puts the magnetic metals Cr, Fe and Co too low in energy beside many of their compounds, so one that has been made can seem unstable, most of all where that element is among its competing phases.", "In our tests r²SCAN made most magnetic metals' net moments too large, a few by over half. A weak moment can be several times too large, and even a large one may not be real.", "r²SCAN's large moments on V made several metals' volumes over 5% too large in our tests."], "caution": "Some of these results are doubtful; see the notes after them.", "structure": {"cell": {"a": 4.131, "c": 5.072}, "sites": [["V", "1a", 0, 0, 0], ["V", "1b", "1/3", "2/3", 0.3561], ["Mn", "1a", 0, 0, 0.507], ["Mn", "1c", "2/3", "1/3", 0.1838], ["Fe", "1b", "1/3", "2/3", 0.8441], ["Fe", "1c", "2/3", "1/3", 0.6854]], "relaxed_in": "r²SCAN", "starting_structure": "a calculated one from the Alexandria database"}, "values": {"magnetic_order": "ferrimagnetic", "kind_of_order_is_decided_in_this_method": true, "net_moment_μB_per_formula_unit": 2.71, "magnetisation_T": 0.84, "site_moments_μB": {"V1": -1.84, "V2": -1.8, "Mn1": 2.69, "Mn2": 2.58, "Fe1": 2.47, "Fe2": 2.53}, "spin_polarisation_at_fermi_level_percent": -3, "list_of_orders": [{"order": "the ground state's order (spins opposed in all of the Fe1–V2 pairs at 2.47 Å, all of the Mn1–V1 pairs at 2.50 Å, all of the Mn1–V2 pairs at 2.50 Å and none of the Fe1–Fe2 pairs at 2.52 Å)", "energy_meV_per_magnetic_atom": 0}, {"order": "spins opposed in none of the Fe1–V2 pairs at 2.47 Å, none of the Mn1–V1 pairs at 2.50 Å, all of the Mn1–V2 pairs at 2.50 Å and none of the Fe1–Fe2 pairs at 2.52 Å (1.2 to 1.5 μB on V)", "energy_meV_per_magnetic_atom": 139}, {"order": "spins opposed in all of the Fe1–V2 pairs at 2.47 Å, none of the Mn1–V1 pairs at 2.50 Å, all of the Mn1–V2 pairs at 2.50 Å and none of the Fe1–Fe2 pairs at 2.52 Å (0.5 to 1.4 μB on V)", "energy_meV_per_magnetic_atom": 141}, {"order": "Mn opposed to V and Fe (spins opposed in none of the Fe1–V2 pairs at 2.47 Å, all of the Mn1–V1 pairs at 2.50 Å, all of the Mn1–V2 pairs at 2.50 Å and none of the Fe1–Fe2 pairs at 2.52 Å) (1.4 μB on V)", "energy_meV_per_magnetic_atom": 199}, {"order": "Mn opposed to V and Fe (spins opposed in none of the Fe1–V2 pairs at 2.47 Å, all of the Mn1–V1 pairs at 2.50 Å, all of the Mn1–V2 pairs at 2.50 Å and none of the Fe1–Fe2 pairs at 2.52 Å) (1.4 μB on V and 1.2 to 2.8 μB on Fe)", "energy_meV_per_magnetic_atom": 199}]}, "ground_state": {"method": "r²SCAN", "program": "dft", "energy_above_hull_meV_per_atom": 42}, "notes_on_the_results": {"notes": ["By their coarse meshes of k-points, the list's energies can be several meV off.", "The polarisation is averaged over about 0.1 eV, and is negative since it favours the minority spin.", "Spins are opposed in all of the Fe1–V2 pairs at 2.47 Å and in all of the Mn1–V1 pairs at 2.50 Å.", "This is the lowest state found from 53 collinear starts. The list's distances and energies, per V or Mn or Fe atom, are from rougher runs with fewer k-points, on the structure relaxed from parallel spins. Some spins of a parallel start turned over by themselves, so there is no relaxed parallel state to compare with. The list leaves out further states, from +177 up."]}}